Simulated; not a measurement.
{"formula": "NaIrCl6", "space_group": "C2/c", "property": "effective masses", "method": {"name": "r²SCAN+rVV10 without spin–orbit coupling or phonons, as the bare bands' conductivity masses, averaged over each edge's carriers at 300 K", "program": "The DFT code and BoltzTraP2 26.3.1"}, "notes": ["A carrier's mass is the harmonic mean over directions.", "The distance to the next band is the least at one k-point, among the states within 0.1 eV of the edge.", "Spin–orbit coupling on its heavy atoms can change the masses markedly.", "The moments are held in their order, which a real crystal may have lost at 300 K. Another order, even of nearly the same energy, can halve or double a heavy mass.", "The remaining notes are on the crystal's structure and ground state.", "The ground state's band edges weren't searched for again with spin–orbit coupling, so its gap with that may be too wide. The ground state's two gaps alone don't show whether spin–orbit coupling has inverted the bands.", "Without a U, the gap in r²SCAN+rVV10 of a compound with moments on an open d shell can be several times too narrow.", "The magnetic orders were compared without spin–orbit coupling, which is strong on Ir, and can change which is lowest.", "r²SCAN+rVV10 can choose the wrong magnetic order, or give one to a crystal that really has none."], "caution": "Some of these results are doubtful; see the notes after them.", "structure": {"cell": {"a": 9.077, "b": 7.732, "c": 10.762, "beta": 80.2}, "sites": [["Na", "4e", 0, 0.01, 0.25], ["Ir", "4c", 0.25, 0.25, 0], ["Cl", "8f", 0.0177, 0.3329, 0.0946], ["Cl", "8f", 0.1811, 0.2808, 0.8027], ["Cl", "8f", 0.1772, 0.0367, 0.5093]], "relaxed_in": "r²SCAN+rVV10", "starting_structure": "a calculated one from the Alexandria database"}, "values": {"electron_mass_mₑ": 4.6, "electron_masses_by_direction_mₑ": {"at 14° from [101]": 3.3, "along b": 5.3, "at 22° from the normal to the bc plane": 6.2}, "electron_density_of_states_mass_mₑ": 5.2, "effective_density_of_conduction_states_at_300_K_per_cm3": 3e+20, "distance_to_the_next_conduction_band_of_its_spin_eV": 0.0, "hole_mass_mₑ": 3.4, "hole_masses_by_direction_mₑ": {"along c": 1.7, "along b": 3.7, "normal to the bc plane": 34}, "hole_density_of_states_mass_mₑ": 4.5, "effective_density_of_valence_states_at_300_K_per_cm3": 2.4e+20, "distance_to_the_next_valence_band_of_its_spin_eV": 0.13}, "ground_state": {"method": "r²SCAN+rVV10", "program": "dft", "energy_above_hull_meV_per_atom": 21, "magnetic_order": "antiferromagnetic"}, "notes_on_the_results": {"notes": ["The gap of these bands, 0.11 eV, is well under HSE06's, 1.04, so their edges may be other states than the real ones, or have other shapes.", "The magnetic cell is twice as large as the crystal's primitive cell. That folds the bands, so the next band can be the same one, brought from another wavevector.", "The remaining notes are on the crystal's structure and ground state.", "The crystal's relaxation moved far from the starting structure.", "By the formula's charges, its Ir has four 5d electrons, and in an octahedron spin–orbit coupling usually leaves such an ion with no moment (J = 0). So the real crystal may well have no moments on Ir, and no order of them. In our tests K₂OsBr₆ and Ba₂YIrO₆ kept their moments even with the coupling, though both are really non-magnetic (Warzanowski et al., doi:10.1103/PhysRevB.108.125120, 2023; and Hammerath et al., arXiv:1707.06027, 2017)."], "on_the_method": {"known_error": "We have no test on magnets or on bands as narrow as its electrons' and holes', whose masses depend strongly on the functional, and whose real carriers often hop as small polarons."}}, "run_times": {"this_property": ["r²SCAN+rVV10 single point with band energies, 9 runs (32 atoms, 60 k-points, spin-polarised): from 32 s (bands at 1 k-point) to 3.9 min (bands at 263 k-points) on 16 vCPUs, summing to 20 min.", "BoltzTraP2, band interpolation and Boltzmann transport (32 atoms, 20 bands, 461 irreducible k-points): 15 s on 4 vCPUs (Intel Xeon).", "Together these used 5.3 vCPU-hours."]}}